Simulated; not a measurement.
{"formula": "Na3La2SmS6", "space_group": "C2/m", "property": "refractive index and optical absorption", "method": {"name": "r²SCAN+rVV10 by independent particles, moved to HSE06's gap, without excitons, local fields, phonons or spin–orbit coupling", "program": "our DFT code", "known_error": "We have no test with 4f electrons held in the core, and in our tests on 54 other crystals with direct gaps over 1.2 eV, it missed the refractive index measured below the gap by 3% on average."}, "notes": ["The 4f electrons of Sm are held in the core, so every transition from or to them is missing, and the real crystal can absorb light below these onsets. r²SCAN+rVV10 misplaces the f levels of La, so the transitions from or to them are unreliable.", "The onsets share the error of HSE06's gap. In our tests on six semiconductors with 4f electrons in the core, HSE06's gap was narrower than the measured one, mostly an edge of absorption, by 0.35 eV on average and by up to 0.6.", "Coordinates of k are in the reciprocal axes of the conventional cell.", "The remaining notes are on the crystal's structure and ground state.", "Sm is calculated as trivalent, with its 4f electrons held in the core, so their moment and levels are left out. Its PAW file is pslibrary's, regenerated with an added f projector that was set by agreement with VASP.", "Sm's empty 4f level may really lie below the conduction band, and narrow the gap.", "The gap in r²SCAN+rVV10 is usually too narrow, unless a real 4f level lies inside it."], "structure": {"cell": {"a": 7.194, "b": 12.465, "c": 6.987, "beta": 110.08}, "sites": [["Na", "2a", 0, 0, 0], ["Na", "4g", 0, 0.3342, 0], ["La", "4h", 0, 0.1668, 0.5], ["Sm", "2d", 0, 0.5, 0.5], ["S", "4i", 0.2529, 0, 0.7365], ["S", "8j", 0.2423, 0.3371, 0.7382]], "relaxed_in": "r²SCAN+rVV10", "starting_structure": "a calculated one from the Alexandria database"}, "values": {"refractive_index_at_long_wavelengths": 2.23, "electronic_permittivity": 4.98, "refractive_index_at_589_nm": 2.35, "refractive_index_at_589_nm_by_polarisation": {"perpendicular to the ab plane": 2.25, "along a": 2.39, "along b": 2.39}, "birefringence_at_long_wavelengths": 0.119, "birefringence_at_589_nm": 0.142, "abbe_number": 14, "onset_of_direct_absorption_at_1_per_μm_eV": 3.76, "onset_above_band_gap_eV": 0.51, "onset_of_direct_absorption_at_10_per_μm_eV": 3.82, "direct_absorption_at_589_nm_per_μm": 0, "efficiency_of_an_ideal_solar_cell_0.5_μm_thick_by_direct_absorption_percent": 0.4}, "ground_state": {"method": "r²SCAN+rVV10", "program": "our DFT code", "energy_above_hull_meV_per_atom": 2, "magnetic_order_without_4f_moments": "none"}, "notes_on_the_results": {"notes": ["Every transition is moved up by 0.55 eV, which makes the least direct gap 3.47 eV, as in HSE06. The band gap in HSE06 is 3.25 eV, and without phonons nothing is absorbed between the two.", "The transition across r²SCAN+rVV10's least direct gap, at the zone-boundary point k = (0.5, 0.5, −0.5), is weak: its Kane energy 2|p|²/m is 0.02 eV, as a mean over polarisations. That is summed over the 2 transitions within about 0.03 eV of the lowest. The first transition at that point whose mean Kane energy is 1 eV or more lies 0.33 eV higher.", "The polarisations' onsets lie close together: their spread, from where one reaches 1 per μm to where all do, is 0.02 eV.", "Up to 10 eV, the mean ε₂, smoothed by 0.1 eV, has peaks of 6.5 at 4.5 eV, 5.3 at 5.4 eV and 8.9 at 7.2 eV."]}, "run_times": {"this_property": ["Our DFT code, HSE06 single point with band energies (12 atoms, 36 k-points, bands at 4 k-points): 1.8 min on 16 vCPUs (Intel Xeon).", "Our DFT code, r²SCAN+rVV10 single point with independent-particle optics (12 atoms, 4×4×4 k-mesh, 132 bands, k·p interpolation between the k-points): 3.3 min on 4 vCPUs (Intel Xeon).", "Our DFT code, r²SCAN+rVV10 single point with independent-particle optics (12 atoms, 4×4×4 k-mesh, 1 k-point for the optics, 54 empty bands): 79 s on 4 vCPUs (Intel Xeon).", "Together these used 46 vCPU-minutes."]}}